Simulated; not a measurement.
{"property": "how strain changes a hop's barrier", "host": "zinc-blende ZnSe", "formula": "ZnSe", "defect": "an interstitial La", "symbol": "La_i", "method": "Plane-wave PAW DFT, in a supercell of 256 sites with one k-point away from Γ, Gaussian smearing of 0.01 eV and no symmetry, at 0 K and without vibrations, dispersion or spin–orbit coupling. The starts are the lowest form and the highest saddle of the lowest path for long-range travel that a search with elastic bands had found in r²SCAN, without strain and with an older build. r²SCAN relaxed the atoms to 0.005 eV/Å without strain, and to 0.01 at each strain of the series. The saddle, to twice those forces, came from a minimum-mode search that tested its curvature and order once but not its ends, and was mostly followed by relaxations across that mode and our own Newton steps along it. HSE06 and PBEsol each moved the atoms again, without strain. Each method has its own lattice and elastic constants, and its cutoff's middle is 450 eV in r²SCAN, 390 eV in HSE06 and 390 eV in PBEsol. Each relaxed cell was searched for lower electronic states. A strained one starts from the unstrained structure and magnetic order, so another form may come lower under strain. Dipoles come from the stress less the perfect supercell's, averaged over the defect's own symmetry. Charged formation energies have Kumagai and Oba's correction, with r²SCAN's static permittivity and its slope in the strain. Their dipoles take the band edge's own slope, in place of the program's estimated offset. A barrier is a plain difference of energies.", "known_error": "This kind missed its check against measurements. The main methods missed five measured migration volumes, all small, by 93% of their mean size on average. Only one was in a host with a gap, germanium, where r²SCAN has the right sign but over twice the size. No saddle's anisotropy was checked. A migration volume can depend on the supercell's size, mostly in oxides and Ge. In r²SCAN a larger supercell changed 13 of 77 migration volumes by over 10% and 0.5 Å³, with a median of 19% among those. Ten of them were among the 32 in oxides, and two among the five in Ge.", "definitions": "Strain and stress are positive in tension. The conventional cell's a lies along x and its b in the plane of x and y, and tensors are listed as xx, yy, zz, yz, xz and xy. The elastic dipole is minus the formation energy's slope in the strain, with the atoms' chemical potentials fixed. The relaxation volume is that energy's slope in the pressure, where 1 Å³ is 6.24 meV/GPa. It's the crystal's change of volume at a fixed number of sites. An atom's listed neighbours are only its nearest, and may leave out bonds that are over about a tenth longer. A charged defect's values depend on where its electrons go, and have the Fermi level tied to the valence band's top unless they name the conduction band. Where a strain splits either edge, dipoles and slopes take its mean. The barrier is the saddle's energy over the lowest form's, which needn't lie beside it, and leaves out the defect's formation. The migration dipole is the saddle's less the mean over the lowest form's orientations, and a positive migration volume means that pressure raises the barrier. Under biaxial strain the crystal is a film on the named plane with a free face, and under uniaxial stress a bar along the named direction with free sides, both by linear elasticity. Planes or directions that are alike in r²SCAN are listed apart where another method tells them apart. They may be alike only by chance. Otherwise that method's state has less symmetry, or a slight distortion was averaged away in r²SCAN, and then which of them is singled out is arbitrary. Slopes are for the printed orientation under each equivalent plane or direction. The series takes at each sign the one that lowers the energy most, as if the defect could turn, and does so for the form and the saddle separately, so it gives the easiest copy of this hop, which needn't be enough for long-range travel. The barrier's slopes hold only while a strain splits the lowest form's orientations by less than kT.", "notes": ["This charge needn't be the stable one at a given Fermi level.", "At a volume change of +1.5% in r²SCAN, the saddle may have changed its form, as an atom moved 0.55 Å.", "At a biaxial strain of -2% in r²SCAN, the saddle may have changed its form, as an atom moved 0.31 Å."], "host_crystal": {"space_group": "F-43m", "a_b_c_Å": {"r²SCAN": [5.667, 5.667, 5.667], "HSE06": [5.701, 5.701, 5.701], "PBEsol": [5.634, 5.634, 5.634]}, "volume_per_atom_Å3": {"r²SCAN": 22.74, "HSE06": 23.16, "PBEsol": 22.35}, "bulk_modulus_GPa": {"r²SCAN": 65, "HSE06": 62, "PBEsol": 65}, "elastic_constants_in_r²SCAN_GPa": {"C11": 90, "C12": 53, "C44": 41}, "band_gap_eV": {"r²SCAN": 1.88, "HSE06": 2.34, "PBEsol": 1.24}, "gap_under_pressure_meV_per_GPa": {"r²SCAN": 65.6, "HSE06": 72.1, "PBEsol": 60.9}}, "lowest_form": {"charge": 3, "net_spin_μB": 0, "structure_in_r²SCAN": {"point_group_within_0.04_Å": "m", "in_words": "One La lies between the sites, with 3 Se at 2.80 to 2.88 Å, 3 Zn at 3.31 to 3.39 Å and 4 Se at 3.45 to 3.52 Å. One Zn lies between the sites, with 4 Se at 2.42 to 2.50 Å. A site of Zn, which in the perfect crystal has 4 neighbours at a mean 2.45 Å, is empty, with 1 Se at 2.15 Å and 3 Se at 2.90 to 3.00 Å from its middle. The host's other largest moves are Se by 0.55 Å, Se by 0.45 Å, Se by 0.45 Å and Zn by 0.38 Å.", "nearest_atoms_Å": ["La 1.42 -0.47 0.47", "Zn -2.09 0.19 -0.19", "Se -0.56 1.52 -1.52", "Se -1.14 -1.41 1.41", "Se -3.59 -1.13 -1.70", "Se -3.59 1.70 1.13", "Se 2.31 -1.35 -2.03", "Se 2.31 2.03 1.35", "Zn 3.69 0.46 2.69", "Zn 3.69 -2.69 -0.46", "Zn 0.73 -2.82 2.82", "Se 2.07 -1.07 3.88", "Se 2.07 -3.88 1.07", "Se 4.83 -1.09 1.09"]}, "Bader_charges_and_volumes_in_r²SCAN": "La +1.81 e and 23.1 Å³; Zn +0.80 e and 13.4 Å³; the perfect host's Se -0.84 e and 30.9 Å³; the perfect host's Zn +0.84 e and 14.6 Å³", "elastic_dipole_eV": {"r²SCAN": [20.0, 19.9, 19.9, 3.8, -4.1, 4.1], "HSE06": [18.9, 18.9, 18.9, 3.6, -4.0, 4.0], "PBEsol": [18.3, 18.4, 18.4, 3.5, -4.0, 4.0]}, "relaxation_volume_Å3": {"r²SCAN": 49.0, "HSE06": 48.7, "PBEsol": 45.2}, "relaxation_volume_with_the_Fermi_level_at_the_conduction_band_Å3": {"r²SCAN": 80.5, "HSE06": 83.4, "PBEsol": 74.5}}, "saddle": {"charge": 3, "net_spin_μB": 0, "structure_in_r²SCAN": {"point_group_within_0.04_Å": "1", "in_words": "One La lies between the sites, with 3 Se at 2.77 to 2.90 Å, 4 Zn at 3.02 to 3.21 Å, 2 Se at 3.07 to 3.09 Å and 1 Se at 3.34 Å. One Zn lies between the sites, with 2 Se at 2.37 to 2.48 Å, 1 Zn at 2.83 Å and 1 La at 3.21 Å. A site of Zn, which in the perfect crystal has 4 neighbours at a mean 2.45 Å, is empty, with 2 Se at 2.51 to 2.58 Å, 1 Se at 2.75 Å and 1 Se at 2.98 Å from its middle. The host's other largest moves are Se by 0.53 Å, Zn by 0.50 Å, Zn by 0.39 Å and Zn by 0.36 Å.", "nearest_atoms_Å": ["Zn -0.27 -1.27 -0.97", "La -0.32 1.20 1.08", "Se 2.02 -1.38 -1.57", "Se -1.05 -1.59 1.37", "Se -0.96 1.39 -1.70", "Se 2.35 1.76 1.58", "Zn 0.69 -2.83 -3.12", "Zn -2.54 -2.99 -0.18", "Zn 0.86 3.23 2.98", "Se -0.80 1.50 4.10", "Se -0.80 4.25 1.29", "Zn -2.45 3.02 -0.30", "Zn -2.55 0.04 2.98", "Se -3.64 1.48 1.28"]}, "Bader_charges_and_volumes_in_r²SCAN": "La +1.75 e and 21.2 Å³; Zn +0.78 e and 14.6 Å³", "elastic_dipole_eV": {"r²SCAN": [20.7, 18.9, 20.6, 1.2, 3.1, 3.6], "HSE06": [20.0, 18.5, 20.3, 1.4, 2.4, 2.9], "PBEsol": [18.8, 16.8, 18.7, 0.2, 3.0, 3.6]}, "relaxation_volume_Å3": {"r²SCAN": 49.2, "HSE06": 50.6, "PBEsol": 44.5}, "relaxation_volume_with_the_Fermi_level_at_the_conduction_band_Å3": {"r²SCAN": 80.8, "HSE06": 85.2, "PBEsol": 73.8}}, "hop": {"largest_moves_between_its_ends": "Zn by (0.2, -2.0, 0.7) Å and La by (0.5, -0.5, -0.9) Å", "barrier_eV": {"r²SCAN": 0.55, "HSE06": 0.52, "PBEsol": 0.4}, "migration_dipole_eV": {"r²SCAN": [0.7, -1.1, 0.7, 1.2, 3.1, 3.6], "HSE06": [1.1, -0.4, 1.4, 1.4, 2.4, 2.9], "PBEsol": [0.4, -1.6, 0.3, 0.2, 3.0, 3.6]}, "migration_volume_Å3": {"r²SCAN": 0.3, "HSE06": 1.8, "PBEsol": -0.7}, "slopes_of_the_barrier": {"meV_per_%_of_biaxial_strain": {"(0 0 1)": {"r²SCAN": 11, "HSE06": 8, "PBEsol": 15}, "(0 1 0)": {"r²SCAN": -26, "HSE06": -29, "PBEsol": -26}, "(1 0 0)": {"r²SCAN": 13, "HSE06": 3, "PBEsol": 18}}, "meV_per_%_of_strain_under_uniaxial_stress": {"[1 1 0]": {"r²SCAN": -30, "HSE06": -25, "PBEsol": -28}, "[1 -1 0]": {"r²SCAN": 41, "HSE06": 33, "PBEsol": 44}, "[1 0 -1]": {"r²SCAN": 17, "HSE06": 9, "PBEsol": 17}, "[0 1 1]": {"r²SCAN": -5, "HSE06": -12, "PBEsol": 6}, "[0 1 -1]": {"r²SCAN": 18, "HSE06": 15, "PBEsol": 11}, "[1 0 1]": {"r²SCAN": -44, "HSE06": -38, "PBEsol": -43}}}, "classical_rates_with_an_assumed_prefactor_of_1e13_per_s": {"at_400_°C": {"log10_of_hops_per_s": {"r²SCAN": 8.9, "HSE06": 9.1, "PBEsol": 10.0}, "factor_at_1_GPa_of_pressure": {"r²SCAN": 0.97, "HSE06": 0.82, "PBEsol": 1.1}, "range_of_the_methods_in_decades": 1.1}}}, "agreement_of_the_methods": "Each of the defect's volumes and slopes has 3 methods. Of the 14 that aren't close to zero, they differ on the sign of 2 (the migration volume and the uniaxial slope for the barrier on [0 1 1]), and their range is a median 20% of the largest size.", "series_in_r²SCAN": {"hydrostatic_pressure": {"volume_change_%": [-1.5, 0.0, 1.5], "pressure_GPa": [1.01, 0.0, -0.94], "lowest_form": {"mean_distance_from_La_to_its_3_nearest_Se_Å": [2.817, 2.824, 2.83]}, "saddle": {"mean_distance_from_La_to_its_5_nearest_Se_Å": [2.943, 2.94, 2.951]}, "barrier_eV": [0.546, 0.552, 0.532]}, "biaxial_strain_on_(0 0 1)_unless_another_is_named": {"strain_%": [-2.0, -1.0, 0.0, 1.0, 2.0], "stress_GPa": [-1.73, -0.84, 0.0, 0.78, 1.52], "volume_change_per_unit_strain": 0.83, "lowest_form": {"plane": ["(1 0 0)", "(1 0 0)", null, "(0 0 1)", "(0 0 1)"], "mean_distance_from_La_to_its_3_nearest_Se_Å": [2.817, 2.821, 2.824, 2.828, 2.831]}, "saddle": {"plane": ["(1 0 0)", "(1 0 0)", null, "(0 1 0)", "(0 1 0)"], "mean_distance_from_La_to_its_5_nearest_Se_Å": [2.942, 2.937, 2.94, 2.937, 2.935]}, "barrier_eV": [0.503, 0.535, 0.552, 0.527, 0.51]}, "uniaxial_stress_along_[1 1 0]_unless_another_is_named": {"strain_%": [-1.0, 0.0, 1.0], "stress_GPa": [-0.83, 0.0, 0.8], "volume_change_per_unit_strain": 0.42, "lowest_form": {"direction": ["[1 -1 0]", null, "[1 1 0]"], "mean_distance_from_La_to_its_3_nearest_Se_Å": [2.825, 2.824, 2.828]}, "saddle": {"direction": ["[1 -1 0]", null, "[1 0 1]"], "mean_distance_from_La_to_its_5_nearest_Se_Å": [2.943, 2.94, 2.941]}, "barrier_eV": [0.549, 0.552, 0.548]}}, "run_times": ["r²SCAN relaxation and search for lower states of the perfect supercell, in the DFT code (256 atoms): 343 s on 32 vCPUs (Intel Xeon).", "r²SCAN relaxation and search for lower states, in the DFT code (257 atoms): 636 s on 32 vCPUs (AMD EPYC 9755).", "r²SCAN relaxations and searches for lower states under strain of the perfect supercell, in the DFT code, 7 runs (256 atoms): 743 to 1,732 s each on 32 vCPUs (AMD EPYC 9755, Intel Xeon 6975P-C).", "r²SCAN relaxations and searches for lower states under strain, in the DFT code (257 atoms): 4,342 s on 32 vCPUs (AMD EPYC 9755).", "r²SCAN saddle search and search for lower states, in the DFT code (257 atoms): 2,265 s on 32 vCPUs (Intel Xeon 6975P-C).", "r²SCAN saddle searches and searches for lower states under strain, in the DFT code (257 atoms): 6,688 s on 32 vCPUs (AMD EPYC 9755).", "HSE06 relaxation and search for lower states of the perfect supercell, in the DFT code (256 atoms): 89 s on one H100.", "HSE06 relaxation and search for lower states, in the DFT code (257 atoms): 92 s on one H100.", "HSE06 saddle search and search for lower states, in the DFT code (257 atoms): 127 s on one H100.", "PBEsol relaxation and search for lower states of the perfect supercell, in the DFT code (256 atoms): 365 s on 32 vCPUs (AMD EPYC 9755).", "PBEsol relaxation and search for lower states, in the DFT code (257 atoms): 464 s on 32 vCPUs (AMD EPYC 9755).", "PBEsol saddle search and search for lower states, in the DFT code (257 atoms): 1,019 s on 32 vCPUs (Intel Xeon Platinum 8488C)."]}